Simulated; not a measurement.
{"formula": "ZrTiPd14", "space_group": "P4/mmm", "property": "relaxed structure and formation energy", "method": {"name": "r²SCAN", "program": "dft", "known_error": "On alloys and other crystals with few anions or none in our tests, it missed measured formation enthalpies by 0.05 eV per atom and volumes by 1.5% on average. Its competing phases and elements may have used any of our builds. Put on one zero, their energies agreed within 0.13 meV per atom in nine of ten, but about one magnetic run in fifty ended in another state."}, "notes": ["A learned potential took the relaxation's first steps, and DFT finished it. No distortion of lower symmetry was looked for, except any that an order of spins or orbitals brings, so the crystal may be unstable against one.", "The hull is built from a list of measured and predicted phases of these elements, in the same method. Most of those were relaxed by a learned potential and then loosely by DFT, which in a few left the potential's cell as it was.", "In our tests the cohesive energies of 22 transition metals missed by 0.4 eV per atom on average, and a compound carries its elements' errors in proportion.", "The states at the Fermi level are averaged over about 0.1 eV.", "A label such as Pd1 counts that element's sites, in the structure's order.", "The formation energy is relative to ω-Zr (lower in r²SCAN than its usual form), ω-Ti (lower in r²SCAN than its usual form) and fcc Pd (ferromagnetic in r²SCAN, unlike the real metal; the moments lower that metal by about 10 meV per Pd atom).", "Our list of phases has no other structure of this formula, so none was compared."], "values": {"formation_energy_eV_per_atom": -0.403, "energy_above_hull_meV_per_atom": 34, "cohesive_energy_eV_per_atom": 4.64, "band_gap_eV": 0.0, "states_at_fermi_level_per_eV_per_atom": 0.86, "unenhanced_sommerfeld_coefficient_mJ_per_K2_per_mol_of_atoms": 2.04, "density_g_per_cm3": 11.12, "volume_Å3_per_atom": 15.2, "magnetic_order": "none", "dimensions_of_bonding": 3, "is_polar": false, "nearest_neighbours_Å": {"Ti–Pd": 2.74, "Pd–Pd": 2.75, "Zr–Pd": 2.77}, "neighbours": {"Zr": "12 Pd (8 at 2.77 and 4 at 2.78 Å) [cuboctahedron]", "Ti": "12 Pd (8 at 2.74 and 4 at 2.78 Å) [cuboctahedron]", "Pd1, Pd2 and Pd3": "12 Pd at 2.78 to 2.82 Å [cuboctahedron]", "Pd4": "8 Pd at 2.75 Å, 2 Zr at 2.78 Å and 2 Ti at 2.78 Å [cuboctahedron]", "Pd5": "1 Ti at 2.74 Å, 10 Pd at 2.75 to 2.82 Å and 1 Zr at 2.77 Å [cuboctahedron]"}, "shortest_distances_of_other_pairs_Å": {"Zr–Ti": 3.94}, "lowest_mixture_of_other_formulas": [{"formula": "TiPd8", "space_group": "I4/mmm", "share_of_atoms": 0.562, "formation_energy_eV_per_atom": -0.357, "structure_is_by_analogy": true}, {"formula": "ZrPd5", "space_group": "Cmmm", "share_of_atoms": 0.25, "formation_energy_eV_per_atom": -0.617, "structure_is_by_analogy": true}, {"formula": "ZrPd8", "space_group": "I4/mmm", "share_of_atoms": 0.188, "formation_energy_eV_per_atom": -0.439, "structure_is_by_analogy": true}], "energy_above_that_mixture_meV_per_atom": 34}, "structure": {"cell": {"a": 5.57, "c": 7.841}, "sites": [["Zr", "1a", 0, 0, 0], ["Ti", "1c", 0.5, 0.5, 0], ["Pd", "1b", 0, 0, 0.5], ["Pd", "1d", 0.5, 0.5, 0.5], ["Pd", "2e", 0, 0.5, 0.5], ["Pd", "2f", 0, 0.5, 0], ["Pd", "8r", 0.2528, 0.2528, 0.2455]], "relaxed_in": "r²SCAN", "before_relaxation": {"source": "a calculated one from the Alexandria database", "space_group": "P4/mmm", "cell": {"a": 5.639, "c": 7.87}, "sites": [["Zr", "1a", 0, 0, 0], ["Ti", "1c", 0.5, 0.5, 0], ["Pd", "1b", 0, 0, 0.5], ["Pd", "1d", 0.5, 0.5, 0.5], ["Pd", "2e", 0, 0.5, 0.5], ["Pd", "2f", 0, 0.5, 0], ["Pd", "8r", 0.2531, 0.2531, 0.246]]}}, "notes_on_the_results": {"notes": ["No lower state came from starting with parallel or opposed spins."]}, "run_times": {"relaxation_and_ground_state": ["The learned potential PET-MAD, first guess at the structure, which DFT may not use (16 atoms): 12 s on 4 vCPUs (AMD EPYC).", "r²SCAN single point, 18 runs (16 atoms): from 8 s (150 k-points, light settings) to 39 s (36 k-points, spin-polarised) on 4 vCPUs, summing to 6.5 min.", "r²SCAN single point, 3 runs: from 11 s (16 atoms, 150 k-points, spin-polarised, light settings) to 38 s (16 atoms, 864 k-points) on 16 vCPUs, summing to 65 s.", "r²SCAN relaxation (16 atoms, 150 k-points, 6 steps): 11 s on 16 vCPUs (Intel Xeon).", "r²SCAN single point with band energies (16 atoms, 245 k-points, bands at 100 k-points): 16 s on 16 vCPUs (Intel Xeon).", "Together these used 52 vCPU-minutes."]}}